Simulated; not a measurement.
{"conductor": "Mo (bcc)", "grain_boundary": "asymmetric 52.2° boundary (3 -4 0)/(2 -11 10) (Σ75)", "guest": "F", "series": ["One F atom in each repeat of the asymmetric 52.2° boundary (3 -4 0)/(2 -11 10) (Σ75) of Mo (bcc)"], "method_of_the_energies": "Plane-wave PAW DFT in our DFT code, at 0 K, without vibrations or spin–orbit coupling. The periodic cell has 296 atoms, and two boundaries about 16 Å apart, which an inversion makes alike. r²SCAN relaxed its atoms (to 0.015 eV/Å, on a coarser mesh, and without the program's test for saddles) and its third vector. The energies are single points on a mesh of 14 k-points in the whole zone, in a single layer along the normal, with a Gaussian smearing of 0.15 eV extrapolated to none, and with the search for lower electronic states on. Those in PBEsol and RPBE are on r²SCAN's structures, scaled evenly to each method's own bulk volume. The plane waves fade out smoothly around 570 eV in r²SCAN, 510 eV in PBEsol and 510 eV in RPBE. The segregation energy is the cost of moving the guest to the boundary from the perfect crystal, so a negative one favours the boundary. In the perfect crystal the guest has the lowest of 3 forms that r²SCAN relaxed, in holes that a learned potential proposed or in an atom's place. That cell is fixed, and has 144 sites and 64 k-points. Any of the host's atoms that are gained or lost count at the bulk's energy. The clean boundary has the same cutoffs and k-points.", "method_of_the_resistance": "Landauer transmission at zero bias between two semi-infinite perfect crystals, from plane-wave PAW DFT in our DFT code, in r²SCAN, PBEsol and LAK (the meta-GGA of Lebeda, Aschebrock and Kümmel), all on one structure. The junction's potential comes from a slab of 437 atoms, with about 15 Å or more of each crystal, k-points that span 38 Å or more, a Gaussian smearing of 0.1 eV and no search for lower electronic states. Each crystal's potential comes from a bulk run of its own. The plane waves fade out smoothly around 570 eV in r²SCAN, 510 eV in PBEsol and 570 eV in LAK. The conductance per area, G, is averaged over the electrons' energies at 300 K, with the atoms at rest, and is summed over 32 inequivalent k-points in r²SCAN, on a fixed mesh of 10×6. With G₁ and G₂ the perfect crystals' ballistic conductances, the specific resistance is 1/G − (1/G₁ + 1/G₂)/2, a formula that takes the arriving electrons' directions to be randomised. 1 fΩ m² is 10⁻¹⁵ Ω m². The junction is one boundary of the periodic cell, cut midway to the next on each side, and not relaxed again. The program's second, refined self-consistent run was left out.", "structure_found_by": "The clean boundary is the lowest that r²SCAN relaxed after a search on learned potentials. The learned potential PET-MAD relaxed one F atom in each of 250 of the boundary's holes, which gave 129 unlike sites that lie within 4 Å of its plane and beside a disturbed atom. This series takes that potential's three lowest, and others spread evenly over its ranks. This one was number 16 from the lowest, and r²SCAN relaxed it, with no annealing. The guests repeat with the cell.", "tests": "For three lone O and C atoms at such boundaries in Ru and Cu, finer meshes at the boundary changed the segregation energy by at most 0.025 eV (2.5%). A finer sum over k-points, with 15 Å of each crystal in place of 11, changed the added resistance by at most 3% of itself. Thicker grains weren't tested with a guest. Without one, grains about 1.7 times as thick changed the resistance by 7% in MoSi2, by 4% in Cu and by under 2% in seven other conductors. On 15 ordered grain boundaries in 11 conductors, 25 Å of each crystal in the slab changed the resistance by at most 0.5%. As a second code, SIESTA with TBtrans repeated 21 of our smaller general boundaries and faults in PBEsol, on the same structures and by the same formula. Of those, 9 had guests, and all were drawn at random. Our DFT code's whole resistance differed from SIESTA's by a median 0.9%, and by at most 19%.", "lab_check": "We found no usable measurement of what a known amount of an impurity adds to a boundary's resistance. On elemental metals' clean boundaries this method missed its lab check, as in earlier studies, since real polycrystals resisted up to several times as much. These energies haven't been compared with measurements.", "geometry": {"chosen": "At random, from the boundaries with unlike planes on the two sides that fit a small periodic cell, are turned by over 15° and lie over 10° from a symmetric one, leaving out those near Σ3 to Σ11. It stands for a general boundary, but isn't a draw from a real film's.", "lower grain": {"plane": "(3 -4 0)", "along_x": "[0 0 -1]"}, "upper grain": {"plane": "(2 -11 10)", "along_x": "[-1 -2 -2]"}, "disorientation_deg": 52.2, "that_smallest_equivalent_rotation's_axis_from_the_boundary's_normal_deg": 90, "sigma": 75, "largest_strain_of_either_grain_in_the_plane_percent": 0.0, "r²SCAN_lattice_constants_A": [3.151, 3.151, 3.151]}, "guests_per_nm2": 0.67, "segregation_energy_eV": {"r²SCAN": -2.65, "PBEsol": -2.48, "RPBE": -2.33}, "resistance": {"r²SCAN": {"specific_resistance_fOhm_m2": 0.958, "conductance_per_fOhm_m2": 0.5535, "perfect_crystal's_ballistic_conductance_per_fOhm_m2": {"lower grain": 1.19, "upper grain": 1.17}, "percent_of_channels_reflected": {"lower grain": 53.4, "upper grain": 52.6}, "percent_that_must_reflect_for_want_of_a_channel_at_the_same_wavevector_of_this_cell": {"lower grain": 6.0, "upper grain": 4.0}, "change_in_the_resistance_on_every_other_k_point_percent": -0.6}, "PBEsol": {"specific_resistance_fOhm_m2": 0.915, "conductance_per_fOhm_m2": 0.5756, "perfect_crystal's_ballistic_conductance_per_fOhm_m2": {"lower grain": 1.22, "upper grain": 1.21}, "percent_of_channels_reflected": {"lower grain": 53.0, "upper grain": 52.3}, "percent_that_must_reflect_for_want_of_a_channel_at_the_same_wavevector_of_this_cell": {"lower grain": 5.0, "upper grain": 4.0}, "change_in_the_resistance_on_every_other_k_point_percent": -0.8}, "LAK": {"specific_resistance_fOhm_m2": 1.01, "conductance_per_fOhm_m2": 0.5279, "perfect_crystal's_ballistic_conductance_per_fOhm_m2": {"lower grain": 1.15, "upper grain": 1.13}, "percent_of_channels_reflected": {"lower grain": 53.9, "upper grain": 53.2}, "percent_that_must_reflect_for_want_of_a_channel_at_the_same_wavevector_of_this_cell": {"lower grain": 6.0, "upper grain": 4.0}, "change_in_the_resistance_on_every_other_k_point_percent": -0.4}}, "its_range_across_methods_as_percent_of_their_mean": 10.3, "resistivity_that_one_such_boundary_across_a_line_every_10_nm_would_add_uOhm_cm": {"r²SCAN": 9.58, "PBEsol": 9.15, "LAK": 10.1}, "the_clean_boundary": {"r²SCAN_energy_J_m2": 2.03, "specific_resistance_fOhm_m2": {"r²SCAN": 0.945, "PBEsol": 0.906, "LAK": 0.999}}, "added_resistance": {"fOhm_m2": {"r²SCAN": 0.013, "PBEsol": 0.009, "LAK": 0.015}, "as_percent_of_the_clean": {"r²SCAN": 1.4, "PBEsol": 1.0, "LAK": 1.5}, "agreement": "It's within our margin of 1.5% in some of the methods.", "fOhm_m2_on_every_other_k_point": {"r²SCAN": 0.01, "PBEsol": 0.002, "LAK": 0.013}}, "the_boundary": {"about": "In r²SCAN, against the perfect crystal with as many atoms. An atom is disturbed if its dozen or so nearest neighbours lie, as a root mean square, over 0.27 Å from their places on either side. Those counts, the distances and the holes are of the host's atoms alone. A guest's neighbours reach to 1.25 times its shortest bond to another element, allowing for the atoms' sizes.", "guests": [{"height_over_the_boundary's_plane_A": 0.3, "neighbours_A": [["Mo", 2.12], ["Mo", 2.12], ["Mo", 2.15], ["Mo", 2.16]], "Voronoi_volume_A3": 13.6, "Bader_charge_e": -0.81}], "the_guest_in_the_bulk": {"sort": "in an atom's place", "neighbours_A": [["Mo", 2.16], ["Mo", 2.32], ["Mo", 2.32], ["Mo", 2.33], ["Mo", 2.34]], "Voronoi_volume_A3": 14.8, "Bader_charge_e": -0.79}, "farthest_that_a_host_atom_moved_A": 0.38, "with_the_guests": {"repeat's_area_A2": 148.9, "excess_volume_A3_per_A2": 0.29, "disturbed_atoms_per_nm2": 31.6, "thickness_of_their_layer_A": 5.3, "change_in_pairs_within_3.8_A_per_nm2": {"Mo–Mo": -8.1}, "shortest_distances_A": {"Mo–Mo": {"here": 2.41, "in_the_bulk": 2.73}}, "roomiest_hole's_distance_to_its_atoms_A": {"here": 2.4, "in_the_bulk": 1.76}}, "clean": {"repeat's_area_A2": 148.9, "excess_volume_A3_per_A2": 0.23, "disturbed_atoms_per_nm2": 31.6, "thickness_of_their_layer_A": 5.2, "change_in_pairs_within_3.8_A_per_nm2": {"Mo–Mo": -7.4}, "shortest_distances_A": {"Mo–Mo": {"here": 2.39, "in_the_bulk": 2.73}}, "roomiest_hole's_distance_to_its_atoms_A": {"here": 2.23, "in_the_bulk": 1.76}}}, "structure": {"repeat_in_the_plane_A": [[9.4523, 0.0, 0.0], [-3.1508, 15.7539, 0.0]], "lower_crystal": {"fills_the_heights_below_A": -0.158, "vectors_A": [[-3.1508, 0.0, 0.0], [0.0, -15.7539, 0.0], [1.5754, -2.2055, 0.3151]], "atoms_A": [["Mo", 4.726, 7.877, 0.0]]}, "atoms_between_A": [["Mo", 4.727, 7.873, 0.0], ["Mo", 1.574, 7.88, 0.0], ["Mo", -1.575, 7.877, 0.0], ["Mo", 3.181, 5.669, 0.306], ["Mo", 6.332, 5.666, 0.307], ["Mo", 0.033, 5.667, 0.317], ["Mo", 1.615, 3.459, 0.612], ["Mo", 4.763, 3.461, 0.617], ["Mo", 7.916, 3.458, 0.62], ["Mo", 3.172, 1.249, 0.932], ["Mo", 6.314, 1.247, 0.934], ["Mo", 0.015, 1.248, 0.935], ["Mo", -1.594, 14.809, 1.27], ["Mo", 4.702, 14.807, 1.275], ["Mo", 1.555, 14.808, 1.284], ["Mo", 6.255, 12.622, 1.585], ["Mo", -0.044, 12.628, 1.589], ["Mo", 3.103, 12.619, 1.599], ["Mo", -1.622, 10.41, 1.886], ["Mo", 4.681, 10.413, 1.892], ["Mo", 1.535, 10.414, 1.904], ["Mo", 0.001, 8.181, 2.195], ["Mo", 6.288, 8.187, 2.197], ["Mo", 3.15, 8.18, 2.206], ["Mo", 7.919, 5.973, 2.522], ["Mo", 1.615, 5.97, 2.526], ["Mo", 4.768, 5.984, 2.53], ["Mo", 3.215, 3.798, 2.805], ["Mo", 6.367, 3.79, 2.806], ["Mo", 0.061, 3.793, 2.813], ["Mo", 1.623, 1.559, 3.094], ["Mo", 4.772, 1.559, 3.114], ["Mo", 7.91, 1.549, 3.115], ["Mo", 6.253, 15.101, 3.505], ["Mo", -0.044, 15.104, 3.529], ["Mo", 3.094, 15.104, 3.529], ["Mo", -1.658, 12.951, 3.802], ["Mo", 4.641, 12.957, 3.823], ["Mo", 1.49, 12.979, 3.84], ["Mo", -0.088, 10.768, 4.05], ["Mo", 6.21, 10.756, 4.066], ["Mo", 3.07, 10.734, 4.088], ["Mo", -1.613, 8.475, 4.331], ["Mo", 1.597, 8.478, 4.369], ["Mo", 4.689, 8.506, 4.391], ["Mo", 6.382, 6.264, 4.731], ["Mo", 3.22, 6.263, 4.774], ["Mo", 0.108, 6.251, 4.82], ["Mo", 4.873, 4.113, 5.029], ["Mo", 1.719, 4.082, 5.045], ["Mo", 8.017, 4.104, 5.06], ["Mo", 0.139, 1.869, 5.164], ["Mo", 3.291, 1.881, 5.183], ["Mo", 6.417, 1.879, 5.187], ["Mo", -1.744, 15.401, 5.752], ["Mo", 4.501, 15.358, 5.866], ["Mo", 1.372, 15.374, 6.047], ["Mo", 2.907, 13.221, 6.13], ["Mo", 6.111, 13.306, 6.132], ["Mo", -0.231, 13.245, 6.143], ["Mo", -1.776, 11.064, 6.216], ["Mo", 1.406, 11.032, 6.217], ["Mo", 4.567, 11.1, 6.242], ["Mo", -0.09, 8.821, 6.315], ["Mo", 6.238, 8.785, 6.406], ["Mo", 3.117, 8.758, 6.59], ["Mo", 4.651, 6.655, 6.965], ["Mo", -0.965, 6.62, 7.216], ["Mo", 8.245, 1.819, 7.236], ["Mo", 3.472, 4.244, 7.256], ["Mo", 6.637, 4.207, 7.259], ["Mo", 2.012, 1.856, 7.289], ["Mo", 0.303, 4.065, 7.304], ["Mo", 5.159, 2.109, 7.343], ["Mo", 1.747, 6.317, 7.346], ["F", 6.512, 6.201, 7.96], ["Mo", 1.088, 8.739, 8.417], ["Mo", -1.627, 9.375, 8.455], ["Mo", 5.199, 10.043, 8.481], ["Mo", 2.636, 10.979, 8.495], ["Mo", -0.063, 11.6, 8.519], ["Mo", 4.189, 13.136, 8.532], ["Mo", 6.763, 12.305, 8.533], ["Mo", 1.477, 13.83, 8.607], ["Mo", -1.15, 14.613, 8.611], ["Mo", 5.684, 15.322, 8.771], ["Mo", 6.175, 0.23, 8.971], ["Mo", 3.484, 0.946, 9.252], ["Mo", 0.735, 1.825, 9.432], ["Mo", 7.577, 2.632, 9.475], ["Mo", 2.318, 4.025, 9.585], ["Mo", 4.956, 3.313, 9.607], ["Mo", -0.268, 4.822, 9.747], ["Mo", 3.914, 6.203, 9.83], ["Mo", 6.567, 5.504, 9.964], ["Mo", 1.394, 6.893, 10.157], ["Mo", -1.184, 7.665, 10.277], ["Mo", 5.616, 8.347, 10.33], ["Mo", 3.059, 9.136, 10.459], ["Mo", 0.43, 9.932, 10.621], ["Mo", 7.251, 10.636, 10.667], ["Mo", 4.636, 11.369, 10.708], ["Mo", 2.004, 12.135, 10.786], ["Mo", -0.645, 12.856, 10.831], ["Mo", 6.189, 13.587, 10.895], ["Mo", 3.555, 14.311, 11.0], ["Mo", 0.899, 15.008, 11.129], ["Mo", 1.399, -0.014, 11.272], ["Mo", 8.199, 0.722, 11.378], ["Mo", 5.578, 1.452, 11.503], ["Mo", 2.933, 2.187, 11.642], ["Mo", 0.303, 2.944, 11.757], ["Mo", 7.126, 3.669, 11.866], ["Mo", 4.477, 4.408, 11.936], ["Mo", 1.889, 5.133, 12.06], ["Mo", -0.73, 5.876, 12.198], ["Mo", 6.1, 6.602, 12.281], ["Mo", 3.494, 7.349, 12.39], ["Mo", 0.892, 8.093, 12.533], ["Mo", -1.732, 8.841, 12.626], ["Mo", 5.123, 9.567, 12.716], ["Mo", 2.519, 10.322, 12.814], ["Mo", -0.122, 11.072, 12.915], ["Mo", 6.698, 11.81, 12.993], ["Mo", 4.08, 12.533, 13.078], ["Mo", 1.442, 13.262, 13.178], ["Mo", -1.199, 13.998, 13.276], ["Mo", 5.616, 14.717, 13.379], ["Mo", 2.977, 15.442, 13.489], ["Mo", 3.497, 0.423, 13.606], ["Mo", 0.852, 1.148, 13.718], ["Mo", 7.674, 1.877, 13.83], ["Mo", 5.045, 2.615, 13.942], ["Mo", 2.42, 3.352, 14.048], ["Mo", -0.208, 4.088, 14.156], ["Mo", 6.617, 4.822, 14.265], ["Mo", 4.008, 5.564, 14.362], ["Mo", 1.394, 6.301, 14.479], ["Mo", -1.231, 7.041, 14.587], ["Mo", 5.61, 7.787, 14.694], ["Mo", 3.006, 8.527, 14.792], ["Mo", 0.382, 9.271, 14.905], ["Mo", 7.208, 10.012, 15.011], ["Mo", 4.591, 10.751, 15.108], ["Mo", 1.969, 11.486, 15.207], ["Mo", -0.662, 12.218, 15.31], ["Mo", 6.16, 12.951, 15.413], ["Mo", 3.528, 13.68, 15.516], ["Mo", 0.894, 14.407, 15.623], ["Mo", -1.743, 15.134, 15.73]], "upper_crystal": {"fills_the_heights_above_A": 15.783, "vectors_A": [[-9.4523, 0.0, 0.0], [3.1508, -15.7539, 0.0], [-2.6256, 0.7352, 0.105]], "atoms_A": [["Mo", 1.407, -0.62, 15.73]]}}, "run_times": ["relaxations of the guest in the boundary's holes, on the learned potential PET-MAD (296 atoms): 825 s on 32 vCPUs (Intel Xeon).", "r²SCAN relaxation of the boundary with its guest, in our DFT code (296 atoms): 2,884 s on 32 vCPUs (Intel Xeon).", "r²SCAN single points of the grains' perfect crystals, in our DFT code, 2 runs (1 atoms): 6 to 13 s each on one H200.", "r²SCAN relaxation of the clean boundary, in our DFT code (294 atoms): 18 s on one H200.", "relaxations of the guest in the perfect crystal's holes, on the learned potential PET-MAD (145 atoms): 76 s on 32 vCPUs (AMD EPYC).", "r²SCAN relaxation of the guest in the perfect crystal, in our DFT code, 3 runs (144 to 145 atoms): 24 to 29 s each on one H200.", "r²SCAN single point of the perfect supercell, in our DFT code, 2 runs (144 atoms): 13 to 64 s each on one H200.", "r²SCAN single point of the guest in the perfect crystal, in our DFT code (144 atoms): 110 s on one H200.", "PBEsol relaxation of the bulk, in our DFT code (1 atoms): 7 s on 16 vCPUs (AMD EPYC).", "PBEsol single point of the guest in the perfect crystal, in our DFT code (144 atoms): 56 s on one H200.", "PBEsol single point of the perfect supercell, in our DFT code (144 atoms): 38 s on one H200.", "RPBE relaxation of the bulk, in our DFT code (1 atoms): 9 s on 16 vCPUs (AMD EPYC).", "RPBE single point of the guest in the perfect crystal, in our DFT code (144 atoms): 60 s on one H200.", "RPBE single point of the perfect supercell, in our DFT code (144 atoms): 38 s on one H200.", "r²SCAN single point of the bicrystal with its guests, in our DFT code (296 atoms): 206 s on one H100.", "PBEsol single point of the bicrystal with its guests, in our DFT code (296 atoms): 99 s on one H100.", "PBEsol single points of the grains' perfect crystals, in our DFT code (1 atoms): 12 s on one H200.", "RPBE single point of the bicrystal with its guests, in our DFT code (296 atoms): 119 s on one H100.", "RPBE single points of the grains' perfect crystals, in our DFT code (1 atoms): 12 s on one H200.", "r²SCAN single point of the bicrystal, in our DFT code (294 atoms): 183 s on one H200.", "PBEsol single point of the bicrystal, in our DFT code (294 atoms): 83 s on one H200.", "RPBE single point of the bicrystal, in our DFT code (294 atoms): 97 s on one H100.", "r²SCAN transmission in our DFT code (437 atoms): 1,041 s on one H100.", "PBEsol transmission in our DFT code (437 atoms): 848 s on one H100.", "LAK transmission in our DFT code (437 atoms): 1,069 s on one H100.", "r²SCAN transmission in our DFT code (436 atoms): 541 s on one H200.", "PBEsol transmission in our DFT code (436 atoms): 451 s on one H200.", "LAK transmission in our DFT code (436 atoms): 591 s on one H200.", "r²SCAN relaxation of the boundary with its guests taken out again, in our DFT code (294 atoms): 34 s on one H100."]}